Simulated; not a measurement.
{"formula": "CsLiHfSe3", "space_group": "Cmcm", "property": "refractive index and optical absorption", "method": {"name": "r²SCAN+rVV10 by independent particles, moved to HSE06's gap, without excitons, local fields, phonons or spin–orbit coupling", "program": "dft", "known_error": "In our tests on 54 crystals with direct gaps over 1.2 eV, it missed the refractive index measured below the gap by 3% on average, while Abbe numbers were about a quarter too high, and absorption near the edge was often only half the measured."}, "notes": ["The onsets share the error of HSE06's gap. In our tests on 150 semiconductors to which it gave 1 to 4 eV, HSE06 missed the measured gap by 0.3 eV on average, and was up to about 1 eV too narrow in ionic ones.", "The remaining notes are on the crystal's structure and ground state.", "The gap in r²SCAN+rVV10 is typically 20 to 30% too narrow, by our tests.", "With spin–orbit coupling a gap in r²SCAN+rVV10 is usually too narrow, so it needn't be nearer the real one than the gap without."], "caution": "Some of these results are doubtful; see the notes after them.", "values": {"refractive_index_at_long_wavelengths": 2.53, "electronic_permittivity": 6.41, "refractive_index_at_589_nm": 2.87, "refractive_index_at_589_nm_by_polarisation": {"along a": 3.15, "along b": 2.53, "along c": 2.93}, "birefringence_at_long_wavelengths": 0.307, "birefringence_at_589_nm": 0.623, "abbe_number": null, "onset_of_direct_absorption_at_1_per_μm_eV": 1.95, "onset_above_band_gap_eV": 0.06, "onset_of_direct_absorption_at_10_per_μm_eV": 2.69, "direct_absorption_at_589_nm_per_μm": 4.4, "efficiency_of_an_ideal_solar_cell_0.5_μm_thick_by_direct_absorption_percent": 22.8}, "structure": {"cell": {"a": 3.937, "b": 15.591, "c": 10.401}, "sites": [["Cs", "4c", 0, 0.2596, 0.25], ["Li", "4c", 0, 0.5421, 0.25], ["Hf", "4a", 0, 0, 0], ["Se", "4c", 0, 0.9507, 0.25], ["Se", "8f", 0, 0.3851, 0.5418]], "relaxed_in": "r²SCAN+rVV10", "starting_structure": "a calculated one from the Open Quantum Materials Database"}, "ground_state": {"method": "r²SCAN+rVV10", "program": "dft", "energy_above_hull_meV_per_atom": 0, "magnetic_order": "none"}, "notes_on_the_results": {"notes": ["Every transition is moved up by 0.44 eV, which makes the least direct gap 1.94 eV, as in HSE06. The band gap in HSE06 is 1.89 eV, and without phonons nothing is absorbed between the two.", "The transition across r²SCAN+rVV10's least direct gap, at Γ, is allowed: its Kane energy 2|p|²/m is 1.16 eV, as a mean over polarisations (3.5 along a, 0.00 along b and 0.00 along c).", "Some polarisation reaches 1 per μm at 1.94 eV, and at 2.53 eV all of them do, a spread of 0.59 eV. By axis, it is first reached at 1.94 eV along a, 2.43 eV along b and 2.53 eV along c.", "Up to 9 eV, the mean ε₂, smoothed by 0.1 eV, has peaks of 8.6 at 3.9 eV, 6.8 at 6.1 eV and 6.2 at 6.9 eV.", "Light of 589 nm lies above the direct gap, so the index there is the real part of a complex one, which we haven't tested and which can change fast with the wavelength. The mean index rises by 0.2359 from 656 to 486 nm, for an Abbe number of 7.9, which doesn't count, since the crystal absorbs at or near those wavelengths.", "Sunlight (AM1.5G) offers 17.1 mA/cm² above the band gap of 1.89 eV, of which a film 500 nm thick on a mirror, with no reflection at its front, absorbs 15.5 by direct transitions. With only the radiative loss of a perfect absorber with that gap, a film's efficiency would be 22.8%.", "Spin–orbit coupling, which is left out, narrows the least direct gap by 0.12 eV, and may move the onsets by as much."]}, "run_times": {"this_property": ["HSE06 single point with band energies (12 atoms, 81 k-points, bands at 7 k-points): 68 s on 16 vCPUs (Intel Xeon).", "r²SCAN+rVV10 single point with independent-particle optics (12 atoms, 81 k-points, 154 bands, k·p interpolation between the k-points): 2.4 min on 4 vCPUs (Intel Xeon).", "r²SCAN+rVV10 single point with independent-particle optics (12 atoms, 81 k-points, 1 k-point for the optics, 32 empty bands): 62 s on 4 vCPUs (Intel Xeon).", "Together these used 32 vCPU-minutes."]}}